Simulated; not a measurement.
{"formula": "SrBiO3", "space_group": "R3", "property": "surface energy and band edges", "of": {"face": "(1 0 -1 1)", "terminations": ["half a plane of O, with Bi at 0.18 Å beneath it as cut", "half a plane of O, with Sr at 0.89 Å beneath it as cut"]}, "method": {"name": "r²SCAN on a slab", "program": "dft"}, "notes": ["The cut leaves half of one plane on each side, and a face that ends in a whole plane can have very different values.", "The cut breaks 9.0 Bi–O (2.13 to 2.41 Å) and 9.0 Sr–O (2.40 to 2.59 Å) bonds per nm², for the two new faces together.", "The slab's two sides differ, so its energy and stress are their means, and any pair of numbers is in the order of the terminations.", "The slab is bare and stoichiometric. A learned potential (PET-OMat) chose its cut.", "The values leave out spin–orbit coupling.", "The remaining notes are on the crystal's structure and ground state.", "The gap in r²SCAN is typically 20 to 30% too narrow, by our tests."], "caution": "Some of these results are doubtful; see the notes after them.", "structure": {"cell": {"a": 6.001, "c": 15.801}, "sites": [["Sr", "3a", 0, 0, 0], ["Sr", "3a", 0, 0, 0.2686], ["Bi", "3a", 0, 0, 0.4842], ["Bi", "3a", 0, 0, 0.7834], ["O", "9b", 0.0628, 0.388, 0.066], ["O", "9b", 0.068, 0.7305, 0.55]], "relaxed_in": "r²SCAN", "starting_structure": "a calculated one from the Alexandria database", "slab": {"atoms": 100, "thickness_A": 24.7, "surface_cell": {"a": 6.0, "b": 11.09, "gamma": 90.0}}}, "values": {"mean_surface_energy_J_per_m2": null, "ionisation_energy_eV": null, "electron_affinity_eV": null}, "ground_state": {"method": "r²SCAN", "program": "dft", "energy_above_hull_meV_per_atom": 39, "magnetic_order": "none"}, "notes_on_the_results": {"notes": ["Those differ slightly, which adds to the error of any difference between the runs, and can by itself fail a check.", "As cut, the slab has an electric field inside, from a polar cut or from charge that passes between its sides, and it wasn't relaxed. Another termination of this face needn't have one. Such a field tilts a slab's levels, and makes its energy depend on its thickness. So its figures are unreliable, and none is given as a value.", "The remaining notes are on the crystal's structure and ground state.", "The crystal lies 39 meV per atom above another structure of this formula, a measured one (COD 1008815) in space group P2_1/c."], "on_the_method": {"known_error": "None applies, since it gives no value."}}, "run_times": {"this_property": ["The learned potential PET-OMat, first guess at the structure, which DFT may not use (10 atoms): 11 s on 4 vCPUs (AMD EPYC).", "The learned potential PET-OMat, screening and relaxations of candidate slabs, 6 runs (at most 128 atoms): from 66 s (1 face) to 5.9 min (14 faces) on 16 vCPUs, summing to 15 min.", "r²SCAN single point, 28 runs: from 12 s (20 atoms, 64 k-points) to 14 min (120 atoms, 36 k-points, cell with vacuum) on 16 vCPUs (AMD EPYC), summing to 72 min.", "r²SCAN single point, 9 runs: from 12 s (10 atoms, 80 k-points) to 35 s (40 atoms, 4 k-points, cell with vacuum) on 4 vCPUs (AMD EPYC), summing to 2.8 min.", "r²SCAN single point, 2 runs (40 atoms, cell with vacuum): 27 s (16 k-points) and 80 s (81 k-points) on 16 vCPUs (AMD EPYC).", "r²SCAN relaxation in a fixed cell, 5 runs (cell with vacuum): from 32 s (40 atoms, 6 k-points, 7 steps) to 13 min (120 atoms, 18 k-points, 10 steps) on 16 vCPUs (AMD EPYC), summing to 21 min.", "r²SCAN single point with band energies (60 atoms, 12 k-points, bands at 20 k-points, cell with vacuum): 93 s on 16 vCPUs (AMD EPYC).", "r²SCAN single point with band energies, 2 runs (10 atoms, bands at 1 k-point): 6 s (50 k-points) and 8 s (4×4×4 k-mesh) on 4 vCPUs (AMD EPYC).", "HSE06 single point with band energies (10 atoms, 4×4×4 k-mesh, bands at 1 k-point): 19 s on 16 vCPUs (AMD EPYC).", "HSE06 single point (40 atoms, 4 k-points, cell with vacuum): 45 s on 16 vCPUs (AMD EPYC).", "Together these used 30 vCPU-hours.", "These runs were for 9 cuts of its faces together."]}}